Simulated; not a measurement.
{"formula": "Ca3Ir2Sn4", "space_group": "C2/m", "property": "Mössbauer parameters", "of": {"nucleus": "119Sn"}, "method": {"name": "r²SCAN", "program": "dft", "known_error": "In our tests its isomer shifts missed 27 measured ones by 0.12 mm/s on average, and its splittings were typically a quarter off, and too large for tin(II)."}, "notes": ["The parameters are for atoms at rest. Velocities are for the γ ray of 23.87 keV. The splitting has the sign of eQVzz, for the excited level's tabulated quadrupole moment Q of −132 mb (Stone, IAEA, INDC(NDS)-0833, 2021). A site's number counts its element's sites in the structure's order.", "The isomer shift is against CaSnO₃ or SnO₂, from the density at the nucleus by a straight line that is fitted to the measured shifts of 27 sites. How well it ranks similar crystals hasn't been tested.", "Spin–orbit coupling is left out, which can move the gradients at and beside Ir and Sn. In our tests it moved some heavy elements' by next to nothing, and Bi's in Bi₂Se₃ by over half."], "caution": "The crystal's structure or ground state is in some doubt; see the notes after the results.", "structure": {"cell": {"a": 11.154, "b": 4.681, "c": 9.1, "beta": 108.85}, "sites": [["Ca", "2a", 0, 0, 0], ["Ca", "4i", 0.3804, 0, 0.3138], ["Ir", "4i", 0.3381, 0, 0.6744], ["Sn", "4i", 0.1199, 0, 0.4252], ["Sn", "4i", 0.2844, 0, 0.9265]], "relaxed_in": "r²SCAN", "starting_structure": "a calculated one from the Alexandria database"}, "values": {"sites": {"Sn1": {"isomer_shift_mm_per_s": 1.83, "quadrupole_splitting_mm_per_s": 1.6, "Vzz_1e21_V_per_m2": -19.2, "asymmetry": 0.2, "Vzz_axis": "along b"}, "Sn2": {"isomer_shift_mm_per_s": 1.99, "quadrupole_splitting_mm_per_s": -1.38, "Vzz_1e21_V_per_m2": 15.3, "asymmetry": 0.76, "Vzz_axis": "along b"}}, "mean_isomer_shift_mm_per_s": 1.91}, "ground_state": {"method": "r²SCAN", "program": "dft", "energy_above_hull_meV_per_atom": 75, "magnetic_order": "none"}, "notes_on_the_results": {"notes": ["By Löwdin's projections, Sn1's valence shell holds 1.45 s and 2.85 p electrons, of which the p orbital along the axis of Vzz holds 1.04 electrons, and the two across it 0.90 each on average; Sn2's valence shell holds 1.42 s and 3.02 p electrons, of which the p orbital along the axis of Vzz holds 0.87 electrons, and the two across it 1.07 each on average. These counts move charge from anions to cations, so they compare only between sites with like neighbours, and to about 0.03 electron. In our tests an imbalance of under 0.2 electron followed the gradient poorly. In a few test crystals an s electron was worth about +3.6 mm/s of shift, and a p electron −0.4.", "The remaining notes are on the crystal's structure and ground state.", "Started from a learned potential's guess instead, DFT relaxes the crystal into another form, with space group C2/m and 22.79 Å³ per atom, which is 20 meV per atom lower, and which the energy above the hull doesn't count."]}, "run_times": {"this_property": ["r²SCAN single point with electric field gradients, 2 runs (9 atoms): 15 s (972 k-points) and 38 s (1,920 k-points) on 16 vCPUs (AMD EPYC).", "r²SCAN single point (9 atoms, 480 k-points): 18 s on 16 vCPUs (Intel Xeon).", "Together these used 19 vCPU-minutes."]}}